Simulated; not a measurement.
{"formula": "CaMg2Zn3", "space_group": "P6_3/mmc", "property": "electric field gradients and quadrupole couplings", "method": {"name": "r²SCAN", "program": "dft", "known_error": "In our tests on 74 crystals, 83 quadrupole couplings of various elements lay typically 10% from the measured ones, and within 25% four times in five, though small ones can be far off."}, "notes": ["The gradients are for atoms at rest. Vzz is the tensor's principal value of largest size. A coupling is the size of eQVzz/h, for the isotope's tabulated quadrupole moment Q (Stone, IAEA, INDC(NDS)-0833, 2021). A site's number counts its element's sites in the structure's order."], "caution": "Some of these results are doubtful; see the notes after them.", "values": {"sites": {"Ca": {"Vzz_1e21_V_per_m2": -0.9, "asymmetry": 0.0, "isotope": "43Ca", "quadrupole_coupling_size_MHz": 0.891, "highest_NQR_line_MHz": 0.191}, "Mg": {"Vzz_1e21_V_per_m2": 0.68, "asymmetry": 0.0, "isotope": "25Mg", "quadrupole_coupling_size_MHz": 3.29, "highest_NQR_line_MHz": 0.987}, "Zn1": {"Vzz_1e21_V_per_m2": -0.6, "asymmetry": 0.0, "Vzz_axis": "along c (towards a neighbouring Ca)", "isotope": "67Zn", "quadrupole_coupling_size_MHz": 1.77, "highest_NQR_line_MHz": 0.532}, "Zn2": {"Vzz_1e21_V_per_m2": -2.1, "asymmetry": 0.0, "Vzz_axis": "along c (along its bonds to Mg and Zn)", "isotope": "67Zn", "quadrupole_coupling_size_MHz": 6.2, "highest_NQR_line_MHz": 1.86}}}, "structure": {"cell": {"a": 4.662, "c": 12.734}, "sites": [["Ca", "2b", 0, 0, 0.25], ["Mg", "4f", "1/3", "2/3", 0.0745], ["Zn", "2a", 0, 0, 0], ["Zn", "4f", "1/3", "2/3", 0.6442]], "relaxed_in": "r²SCAN", "starting_structure": "a calculated one from the Alexandria database"}, "ground_state": {"method": "r²SCAN", "program": "dft", "energy_above_hull_meV_per_atom": 64, "magnetic_order": "none"}, "notes_on_the_results": {"notes": ["At Ca and Mg, a coarser mesh of k-points may change the gradient by up to a quarter, or by 0.04 × 10²¹ V/m² where it is small."]}, "run_times": {"this_property": ["r²SCAN single point with electric field gradients (12 atoms, 980 k-points): 9 s on 16 vCPUs (AMD EPYC).", "r²SCAN single point with electric field gradients (12 atoms, 484 k-points): 20 s on 4 vCPUs (AMD EPYC).", "Together these used 3.7 vCPU-minutes."]}}